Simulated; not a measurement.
{"formula": "Ca8Pd2Zn", "space_group": "Cm", "property": "plasma frequency and Fermi velocity", "method": {"name": "r²SCAN", "program": "The DFT code and BoltzTraP2 26.3.1", "known_error": "In our tests on 28 metals, its plasma frequencies missed the measured ones by 13% in the median and were mostly too high, most of all in the magnets Fe and FeSn, at 1.7 and 2.6 times the measured."}, "notes": ["BoltzTraP2 interpolated the bands from 3938 irreducible k-points. The sums over the Fermi surface are at 300 K, without spin–orbit coupling. The plasma frequency is Drude's, unscreened. All electrons are taken to have one mean free path λ, which isn't calculated. Correlations that make electrons heavier are left out."], "structure": {"cell": {"a": 9.016, "b": 13.32, "c": 6.001, "beta": 105.3}, "sites": [["Ca", "2a", 0, 0, 0], ["Ca", "2a", 0.2578, 0, 0.6096], ["Ca", "4b", 0.1257, 0.2672, 0.8013], ["Ca", "4b", 0.3279, 0.3677, 0.3877], ["Ca", "4b", 0.4271, 0.1332, 0.2075], ["Pd", "4b", 0.1295, 0.1863, 0.3066], ["Zn", "2a", 0.6277, 0, 0.9236]], "relaxed_in": "r²SCAN", "starting_structure": "a calculated one from the Alexandria database"}, "values": {"plasma_frequency_eV": 2.32, "rms_fermi_velocity_1e5_m_per_s": 3.02, "resistivity_times_mean_free_path_1e-16_ohm_m2": 30.1, "lowest_plasma_frequency_eV": 2.16, "highest_plasma_frequency_eV": 2.48, "resistivity_times_mean_free_path_along_best_axis_1e-16_ohm_m2": 26.9, "resistivity_times_mean_free_path_along_worst_axis_1e-16_ohm_m2": 33.8}, "ground_state": {"method": "r²SCAN", "program": "dft", "energy_above_hull_meV_per_atom": 73, "magnetic_order": "none"}, "notes_on_the_results": {"notes": ["The plasma frequency is 2.48 eV along a, 2.32 along b and 2.16 normal to the ab plane, with a root mean square of 2.32. On their own k-mesh, these sums have 0.72 states per eV and atom at the Fermi level.", "The resistivity times λ is 26.9 × 10⁻¹⁶ Ω m² along a, 30.4 along b and 33.8 normal to the ab plane, with a harmonic mean of 30.1."]}, "run_times": {"this_property": ["r²SCAN single point with band energies, 11 runs (11 atoms, 150 k-points): from 24 s (bands at 63 k-points) to 96 s (bands at 1,312 k-points) on 16 vCPUs, summing to 10 min.", "BoltzTraP2, band interpolation and Boltzmann transport, 4 runs (11 atoms, 8 bands): from 2 s (475 irreducible k-points) to 8 s (1,328 irreducible k-points) on 4 vCPUs (AMD EPYC), summing to 16 s.", "BoltzTraP2, band interpolation and Boltzmann transport (11 atoms, 8 bands, 3,938 irreducible k-points): 46 s on 32 vCPUs (AMD EPYC).", "Together these used 3.2 vCPU-hours."]}}